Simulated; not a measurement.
{"formula": "Ca4Al6PoO12", "space_group": "I-43m", "property": "refractive index and optical absorption", "method": {"name": "r²SCAN by independent particles, moved to HSE06's gap, without excitons, local fields, phonons or spin–orbit coupling", "program": "dft", "known_error": "In our tests on 54 crystals with direct gaps over 1.2 eV, it missed the refractive index measured below the gap by 3% on average, while Abbe numbers were about a quarter too high, and absorption near the edge was often only half the measured."}, "notes": ["The onsets share the error of HSE06's gap. We have no test against measurement on compounds of Po or At, and in our tests on 56 of Tl, Pb or Bi, HSE06 without spin–orbit coupling missed the measured gap by 0.5 eV on average, and was usually too wide.", "The remaining notes are on the crystal's structure and ground state.", "Nearly all the compounds of Po from which the hull is built are copies of like elements' compounds, so a missing competing phase is likelier than usual.", "Without spin–orbit coupling, the gap in r²SCAN of a compound of Pb, Bi or Po can be far wider than the real one, as it is in PbTe and Bi₂Te₃.", "With spin–orbit coupling a gap in r²SCAN is usually too narrow, so it needn't be nearer the real one than the gap without."], "caution": "Some of these results are doubtful; see the notes after them.", "values": {"refractive_index_at_long_wavelengths": 1.75, "electronic_permittivity": 3.06, "refractive_index_at_589_nm": 1.8, "abbe_number": 20, "onset_of_direct_absorption_at_1_per_μm_eV": 3.72, "onset_above_band_gap_eV": 0.03, "onset_of_direct_absorption_at_10_per_μm_eV": 4.58, "direct_absorption_at_589_nm_per_μm": 0, "efficiency_of_an_ideal_solar_cell_0.5_μm_thick_by_direct_absorption_percent": 0.5}, "structure": {"cell": {"a": 9.187}, "sites": [["Ca", "8c", 0.2013, 0.2013, 0.2013], ["Al", "12d", 0.25, 0.5, 0], ["Po", "2a", 0, 0, 0], ["O", "24g", 0.1513, 0.1513, 0.4399]], "relaxed_in": "r²SCAN", "starting_structure": "a guess, made by putting other elements into another crystal's structure, with its cell estimated from like compounds, by learned potentials and a fit to DFT's volumes"}, "ground_state": {"method": "r²SCAN", "program": "dft", "energy_above_hull_meV_per_atom": 0, "magnetic_order": "none"}, "notes_on_the_results": {"notes": ["Every transition is moved up by 0.46 eV, which makes the least direct gap 3.70 eV, as in HSE06. That is also its band gap, to within 0.02 eV.", "The transition across r²SCAN's least direct gap, at Γ, is allowed: its Kane energy 2|p|²/m is 3.55 eV, as a mean over polarisations. That is summed over the 3 transitions within about 0.03 eV of the lowest.", "Up to 11 eV, the mean ε₂, smoothed by 0.1 eV, has 5 peaks, of which the lowest in energy and the most prominent are 1.9 at 5.0 eV, 9.0 at 5.7 eV, 1.7 at 7.5 eV and 4.2 at 9.3 eV.", "Spin–orbit coupling, which is left out, narrows the least direct gap by 0.56 eV, and may move the onsets by as much. A solar cell's efficiency could be far from this one."]}, "run_times": {"this_property": ["HSE06 single point with band energies (23 atoms, 3×3×3 k-mesh, bands at 3 k-points): 2.4 min on 16 vCPUs (Intel Xeon).", "r²SCAN single point with independent-particle optics, 2 runs (23 atoms, 4×4×4 k-mesh): 29 s (1 k-point for the optics, 59 empty bands) and 5.7 min (99 empty bands, k·p interpolation between the k-points) on 4 vCPUs (Intel Xeon).", "Together these used 63 vCPU-minutes."]}}